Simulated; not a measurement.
{"formula": "CuV2Se2S2", "space_group": "F-43m", "property": "magnetocrystalline anisotropy and orbital moments", "method": {"name": "r²SCAN with spin–orbit coupling, by second variation with a local stand-in for r²SCAN's exchange–correlation kernel in the spins' response", "program": "dft", "known_error": "We haven't tested its orbital moments against measurements."}, "notes": ["Orbital moments are means over a site's atoms, within atomic spheres, in second variation, and positive where parallel to the atom's spin.", "The finest k-mesh has 216 points, with 144 empty bands and a smearing of 0.1 eV.", "An element's sites are numbered as they come in the structure.", "The remaining notes are on the crystal's structure and ground state.", "Without a U, r²SCAN can turn an insulating sulfide or selenide with moments into a metal, as r²SCAN did GaV₄S₈ in our tests, though most such metals had no gap in HSE06 either.", "r²SCAN can give a metal moments that are too large, or that the real one lacks, and can choose the wrong order."], "values": {"anisotropy_constant_MJ_per_m3": null, "spin_magnetisation_T": 0.28, "orbital_moments_μB": {"spins along a": {"Cu1": 0.008, "Cu2": 0.006, "V": -0.009}}}, "structure": {"cell": {"a": 10.09}, "sites": [["Cu", "4a", 0, 0, 0], ["Cu", "4c", 0.25, 0.25, 0.25], ["V", "16e", 0.6114, 0.6114, 0.6114], ["Se", "16e", 0.8659, 0.8659, 0.8659], ["S", "16e", 0.3782, 0.3782, 0.3782]], "relaxed_in": "r²SCAN", "starting_structure": "a calculated one, made by putting other elements into a structure from the Materials Project or the Crystallography Open Database and relaxing it with the learned potential PET-OMat"}, "ground_state": {"method": "r²SCAN", "program": "dft", "energy_above_hull_meV_per_atom": 19, "magnetic_order": "ferromagnetic"}, "notes_on_the_results": {"notes": ["Spin–orbit coupling is added to the collinear state by second variation. In r²SCAN the spin moments within atomic spheres are Cu1 −0.11, Cu2 −0.06, V 1.51, Se −0.10, S −0.10 μB.", "The crystal and its order are cubic, so to second order in the coupling no direction is favoured. The fourth-order constant that is left isn't calculated. In a metal it is usually some hundredths of a MJ/m³, but can be much more where an atom has a large orbital moment."]}, "run_times": {"this_property": ["r²SCAN single point with force-theorem magnetic anisotropy (14 atoms, 6×6×6 k-mesh, spin-polarised): 52 s on 16 vCPUs (AMD EPYC)."]}}